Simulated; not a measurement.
{"formula": "K4P2O7", "space_group": "P6_3/mmc", "property": "electric field gradients and quadrupole couplings", "method": {"name": "r²SCAN", "program": "dft", "known_error": "In our tests on 74 crystals, 83 quadrupole couplings of various elements lay typically 10% from the measured ones, and within 25% four times in five, though small ones can be far off."}, "notes": ["The gradients are for atoms at rest. Vzz is the tensor's principal value of largest size. A coupling is the size of eQVzz/h, for the isotope's tabulated quadrupole moment Q (Stone, IAEA, INDC(NDS)-0833, 2021). A site's number counts its element's sites in the structure's order.", "The remaining notes are on the crystal's structure and ground state.", "A real form can lie above another if it is made at high pressure or temperature. DFT can also misrank two forms, as r²SCAN puts rutile above anatase, and hcp Co above bcc.", "The gap in r²SCAN is typically 20 to 30% too narrow, by our tests."], "caution": "The crystal's structure or ground state is in some doubt; see the notes after the results.", "structure": {"cell": {"a": 5.917, "c": 14.882}, "sites": [["K", "2a", 0, 0, 0], ["K", "2b", 0, 0, 0.25], ["K", "4f", "1/3", "2/3", 0.5794], ["P", "4f", "1/3", "2/3", 0.1421], ["O", "2c", "1/3", "2/3", 0.25], ["O", "12k", 0.1909, 0.3818, 0.1136]], "relaxed_in": "r²SCAN", "starting_structure": "a measured one from the Crystallography Open Database"}, "values": {"sites": {"K1": {"Vzz_1e21_V_per_m2": -2.35, "asymmetry": 0.0, "Vzz_axis": "along c", "isotope": "39K", "quadrupole_coupling_size_MHz": 3.43, "highest_NQR_line_MHz": 1.71}, "K2": {"Vzz_1e21_V_per_m2": -2.99, "asymmetry": 0.0, "Vzz_axis": "along c", "isotope": "39K", "quadrupole_coupling_size_MHz": 4.35, "highest_NQR_line_MHz": 2.18}, "K3": {"Vzz_1e21_V_per_m2": 2.45, "asymmetry": 0.0, "Vzz_axis": "along c (towards a neighbouring P)", "isotope": "39K", "quadrupole_coupling_size_MHz": 3.57, "highest_NQR_line_MHz": 1.78}, "P": {"Vzz_1e21_V_per_m2": 7.46, "asymmetry": 0.0}, "O1": {"Vzz_1e21_V_per_m2": 15.1, "asymmetry": 0.0, "isotope": "17O", "quadrupole_coupling_size_MHz": 9.36, "highest_NQR_line_MHz": 2.81}, "O2": {"Vzz_1e21_V_per_m2": 7.32, "asymmetry": 0.12, "isotope": "17O", "quadrupole_coupling_size_MHz": 4.53, "highest_NQR_line_MHz": 1.36}}}, "ground_state": {"method": "r²SCAN", "program": "dft", "energy_above_hull_meV_per_atom": 23, "magnetic_order": "none"}, "notes_on_the_results": {"notes": ["The remaining notes are on the crystal's structure and ground state.", "The crystal lies 23 meV per atom above another structure of this formula, one built by analogy with a form of K₃LiP₂O₇, in space group C2."]}, "run_times": {"this_property": ["r²SCAN single point with electric field gradients (26 atoms, 147 k-points): 17 s on 4 vCPUs (AMD EPYC)."]}}